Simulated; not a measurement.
{"formula": "Y2MnScS6", "space_group": "P2_1/c", "property": "Bader charges", "method": {"name": "r²SCAN, with Bader's analysis of the density", "program": "our DFT code", "known_error": "In our tests on over 100 crystals, our DFT code's and VASP's mean charges of an element differed by 0.01 e in the median, and by about 0.3 e at most, in perchlorates, where our DFT code's match a calculation with all the electrons."}, "notes": ["Sites are numbered by element in the order of the structure's list, and are given only where an element's atoms differ by 0.05 e or more.", "A Bader charge is not an oxidation state: in a salt it's usually smaller, and in an alloy it also counts how the atoms share the space.", "Our own script averages the atoms' charges, and gives any maximum of the density on a bond between two like atoms of a non-metal or metalloid to those atoms.", "The remaining notes are on the crystal's structure and ground state.", "r²SCAN can choose the wrong magnetic order, or give one to a crystal that really has none."], "caution": "The crystal's structure or ground state is in some doubt; see the notes after the results.", "structure": {"cell": {"a": 6.301, "b": 7.052, "c": 11.114, "beta": 124.51}, "sites": [["Y", "4e", 0.2082, 0.1074, 0.749], ["Mn", "2a", 0, 0, 0], ["Sc", "2d", 0.5, 0, 0.5], ["S", "4e", 0.1062, 0.179, 0.4318], ["S", "4e", 0.2554, 0.6745, 0.4398], ["S", "4e", 0.3774, 0.0398, 0.2391]], "relaxed_in": "r²SCAN", "starting_structure": "a calculated one from the Alexandria database"}, "values": {"mean_charges_e": {"Y": 2.05, "Mn": 1.36, "Sc": 1.85, "S": -1.22}, "charges_of_unlike_sites_e": {"S1": -1.28, "S2": -1.19, "S3": -1.19}, "mean_basin_volumes_Å3": {"Y": 14.4, "Mn": 10.0, "Sc": 9.9, "S": 25.8}}, "ground_state": {"method": "r²SCAN", "program": "our DFT code", "energy_above_hull_meV_per_atom": 36, "magnetic_order": "antiferromagnetic"}, "notes_on_the_results": {"notes": ["The remaining notes are on the crystal's structure and ground state.", "In rougher runs, whose k-points may differ, another magnetic order has nearly the lowest one's energy, and a gap in r²SCAN that is about 0.4 eV narrower.", "Without a U, the gap in r²SCAN of a compound with moments on an open d shell can be several times too narrow."]}, "run_times": {"this_property": ["Our DFT code, r²SCAN single point with Bader charges (40 atoms, 120 k-points, spin-polarised): 4.0 min on 16 vCPUs (AMD EPYC)."]}}